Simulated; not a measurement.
{"formula": "ScAlN2", "space_group": "Pmc2_1", "property": "refractive index and optical absorption", "method": {"name": "r²SCAN by independent particles, moved to HSE06's gap, without excitons, local fields, phonons or spin–orbit coupling", "program": "dft", "known_error": "In our tests on 54 crystals with direct gaps over 1.2 eV, it missed the refractive index measured below the gap by 3% on average, while Abbe numbers were about a quarter too high, and absorption near the edge was often only half the measured."}, "notes": ["Coordinates of k are in the reciprocal axes of the conventional cell.", "The remaining notes are on the crystal's structure and ground state.", "The gap in r²SCAN is typically 20 to 30% too narrow, by our tests."], "values": {"refractive_index_at_long_wavelengths": 2.24, "electronic_permittivity": 5.02, "refractive_index_at_589_nm": 2.31, "refractive_index_at_589_nm_by_polarisation": {"along a": 2.32, "along b": 2.29, "along c": 2.33}, "birefringence_at_long_wavelengths": 0.03, "birefringence_at_589_nm": 0.038, "abbe_number": 25, "onset_of_direct_absorption_at_1_per_μm_eV": 4.57, "onset_above_band_gap_eV": 0.34, "onset_of_direct_absorption_at_10_per_μm_eV": 5.06, "direct_absorption_at_589_nm_per_μm": 0, "efficiency_of_an_ideal_solar_cell_0.5_μm_thick_by_direct_absorption_percent": 0.0}, "structure": {"cell": {"a": 3.323, "b": 5.904, "c": 4.952}, "sites": [["Sc", "2a", 0, 0.1755, 0], ["Al", "2b", 0.5, 0.3403, 0.4814], ["N", "2a", 0, 0.1831, 0.5643], ["N", "2b", 0.5, 0.3594, 0.1015]], "relaxed_in": "r²SCAN", "starting_structure": "an ordered model of a disordered alloy, made by putting other elements into a structure from the Materials Project or the Crystallography Open Database and relaxing it with the learned potential PET-OMat"}, "ground_state": {"method": "r²SCAN", "program": "dft", "energy_above_hull_meV_per_atom": 197, "magnetic_order": "none"}, "notes_on_the_results": {"notes": ["Every transition is moved up by 0.85 eV, which makes the least direct gap 4.27 eV, as in HSE06. The band gap in HSE06 is 4.23 eV, and without phonons nothing is absorbed between the two.", "The transition across r²SCAN's least direct gap, at the zone-boundary point k = (0.5, 0.5, 0), is weak: its Kane energy 2|p|²/m is 0.03 eV, as a mean over polarisations (0.10 along a, 0.00 along b and 0.00 along c). The first transition at that point whose mean Kane energy is 1 eV or more lies 0.90 eV higher.", "Some polarisation reaches 1 per μm at 4.54 eV, and at 4.84 eV all of them do, a spread of 0.30 eV. By axis, it is first reached at 4.84 eV along a, 4.58 eV along b and 4.54 eV along c.", "Up to 11 eV, the mean ε₂, smoothed, has peaks of 9.8 at 7.0 eV and 7.9 at 8.3 eV.", "The onsets share the error of HSE06's gap. In our tests on crystals other than halides to which it gave 4 to 6 eV, HSE06 missed 14 measured band gaps by 0.4 eV on average, nearly always too narrow, and 28 edges of absorption by as much, either way.", "The remaining notes are on the crystal's structure and ground state.", "Another structure of this formula, one from the Materials Project in space group Pna2_1, lies 20 meV per atom below the crystal."]}, "run_times": {"this_property": ["HSE06 single point with band energies (8 atoms, 64 k-points, bands at 2 k-points): 11 s on 16 vCPUs (AMD EPYC).", "r²SCAN single point with independent-particle optics, 2 runs (8 atoms, 168 k-points): 8 s (1 k-point for the optics, 23 empty bands) and 92 s (33 empty bands) on 4 vCPUs (AMD EPYC).", "Together these used 9.6 vCPU-minutes."]}}